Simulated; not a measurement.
{"formula": "Li2Mo2O5(SeO3)2", "space_group": "Pmn2_1", "property": "the band gap in LAK, TASK, mTASK or HLE17, semilocal stand-ins for a hybrid", "method": {"name": "a meta-GGA made for gaps, starting from the crystal as relaxed in r²SCAN", "program": "VASP 6.6.1", "settings": {"functional": "mTASK"}, "run_in": "mTASK", "in_general": "Each meta-GGA is self-consistent on the ground state's structure and magnetic order, without spin–orbit coupling. Against measured gaps, our mean signed errors for s–p semiconductors and for insulators over 4.5 eV were: TASK +0.1 and −0.5 eV, mTASK +0.4 and +0.5, LAK −0.2 and −2.4, HLE17 −0.3 and −1.7, and r²SCAN −0.6 and −2.5. All were low for oxides with empty d shells, and TASK averaged −0.7 in oxides and fluorides. VASP gives the levels, and our own scripts find the band edges. Any check in GPAW calls Libxc through a wrapper of our own for LAK and HLE17, and makes some of its PAW files afresh."}, "structure": {"cell": {"a": 8.288, "b": 16.69, "c": 19.266}, "sites": [["Li", "2a", 0, 0.0037, 0], ["Li", "2a", 0, 0.015, 0.4855], ["Li", "2a", 0, 0.4933, 0.2531], ["Li", "2a", 0, 0.4986, 0.732], ["Li", "4b", 0.2256, 0.3391, 0.4943], ["Li", "4b", 0.2266, 0.1652, 0.2415], ["Li", "4b", 0.2319, 0.6729, 0.4866], ["Li", "4b", 0.2318, 0.8369, 0.245], ["Mo", "4b", 0.2017, 0.8621, 0.5709], ["Mo", "4b", 0.2029, 0.8431, 0.0628], ["Mo", "4b", 0.204, 0.0017, 0.8456], ["Mo", "4b", 0.2047, 0.6481, 0.8163], ["Mo", "4b", 0.2065, 0.489, 0.0949], ["Mo", "4b", 0.2073, 0.3504, 0.813], ["Se", "2a", 0, 0.0103, 0.2221], ["Se", "2a", 0, 0.1718, 0.8798], ["Se", "2a", 0, 0.2364, 0.3898], ["Se", "2a", 0, 0.2633, 0.6381], ["Se", "2a", 0, 0.2664, 0.1146], ["Se", "2a", 0, 0.4649, 0.9268], ["Se", "2a", 0, 0.5189, 0.4684], ["Se", "2a", 0, 0.6575, 0.1242], ["Se", "2a", 0, 0.7057, 0.6758], ["Se", "2a", 0, 0.7813, 0.3683], ["Se", "2a", 0, 0.7994, 0.9196], ["Se", "2a", 0, 0.9838, 0.678], ["O", "2a", 0, 0.0048, 0.7649], ["O", "2a", 0, 0.0069, 0.8964], ["O", "2a", 0, 0.1029, 0.2505], ["O", "2a", 0, 0.1818, 0.6839], ["O", "2a", 0, 0.2676, 0.8486], ["O", "2a", 0, 0.274, 0.0308], ["O", "2a", 0, 0.3121, 0.4442], ["O", "2a", 0, 0.4009, 0.7913], ["O", "2a", 0, 0.4798, 0.0143], ["O", "2a", 0, 0.4917, 0.1433], ["O", "2a", 0, 0.5999, 0.7867], ["O", "2a", 0, 0.6135, 0.4907], ["O", "2a", 0, 0.7253, 0.8592], ["O", "2a", 0, 0.7526, 0.0929], ["O", "2a", 0, 0.7873, 0.6228], ["O", "2a", 0, 0.8029, 0.2856], ["O", "2a", 0, 0.891, 0.0327], ["O", "2a", 0, 0.916, 0.5505], ["O", "4b", 0.155, 0.1961, 0.1338], ["O", "4b", 0.1552, 0.2491, 0.5757], ["O", "4b", 0.1558, 0.2573, 0.3307], ["O", "4b", 0.1566, 0.7285, 0.7302], ["O", "4b", 0.1564, 0.4748, 0.5171], ["O", "4b", 0.1558, 0.6152, 0.0787], ["O", "4b", 0.1578, 0.9637, 0.2683], ["O", "4b", 0.1596, 0.4004, 0.9177], ["O", "4b", 0.159, 0.7116, 0.378], ["O", "4b", 0.1603, 0.1322, 0.8352], ["O", "4b", 0.1624, 0.9196, 0.6726], ["O", "4b", 0.1628, 0.7711, 0.9695], ["O", "4b", 0.1685, 0.9847, 0.4139], ["O", "4b", 0.168, 0.0906, 0.5249], ["O", "4b", 0.1693, 0.4108, 0.2687], ["O", "4b", 0.1698, 0.066, 0.0406], ["O", "4b", 0.1689, 0.5718, 0.2926], ["O", "4b", 0.1721, 0.4924, 0.6647], ["O", "4b", 0.1987, 0.8716, 0.1483], ["O", "4b", 0.2004, 0.7904, 0.5071], ["O", "4b", 0.2163, 0.9012, 0.8287], ["O", "4b", 0.222, 0.6112, 0.899], ["O", "4b", 0.2351, 0.2868, 0.7438], ["O", "4b", 0.2371, 0.3885, 0.08]], "relaxed_in": "r²SCAN", "starting_structure": "a measured one from the Crystallography Open Database"}, "values": {"band_gap_in_mTASK_in_eV": 3.14, "excess_of_the_least_direct_gap_over_the_band_gap_in_mTASK_in_eV": 0.03}, "notes_on_the_results": {"notes": ["Band gap in mTASK, by VASP, on the structure that r²SCAN gave: 3.14 eV, indirect, from Γ to the zone-boundary point k = (0.5, 0.5, 0). The least direct gap is 3.17 eV, at the zone-boundary point k = (0.5, 0.5, 0). Here k is in the reciprocal axes of the conventional cell.", "Band gap in r²SCAN itself, by our DFT code in the ground state: 2.68 eV, indirect, from Γ to the zone-boundary point k = (0.5, 0.5, 0)."]}, "run_times": {"this_calculation": ["VASP, mTASK ground state and band-edge search (204 atoms, 4 k-points): 10 h on 60 vCPUs (Intel Xeon)."]}}